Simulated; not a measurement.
{"formula": "Na2PbHgCl6", "space_group": "R3", "property": "band gap", "method": {"name": "HSE06, without phonons or spin–orbit coupling, but for the values that name the coupling", "program": "dft", "known_error": "In our tests on 150 semiconductors to which it gave 1 to 4 eV, HSE06 missed the measured gap by 0.3 eV on average, and was up to about 1 eV too narrow in ionic ones."}, "notes": ["HSE06's band edges were sought on its k-mesh, at points where the ground state's bands lie at or near their edges, and where its own levels pointed to a narrower gap. So a place that symmetry doesn't fix is usually taken from those bands, and is only rough.", "The change that spin–orbit coupling makes to the gap is from HSE06 made self-consistent with it.", "In our tests on five halides of Tl or Pb, HSE06's gap with the coupling was 0.4 to 1.0 eV narrower than the measured one.", "Coordinates of k are in the reciprocal axes of the conventional cell."], "values": {"band_gap_eV": 3.43, "gap_type": "indirect", "valence_top_at": "zone-boundary point k = (0, 0.5, 1)", "conduction_bottom_at": "zone-boundary point k = (0.5, 0, 0.5)", "least_direct_gap_eV": 3.81, "least_direct_gap_at": "near k = (0.5, −0.16, 0.87)", "band_gap_with_spin_orbit_eV": 3.3, "least_direct_gap_with_spin_orbit_eV": 3.67}, "structure": {"cell": {"a": 6.968, "c": 18.745}, "sites": [["Na", "3a", 0, 0, 0], ["Na", "3a", 0, 0, 0.4965], ["Pb", "3a", 0, 0, 0.1998], ["Hg", "3a", 0, 0, 0.6969], ["Cl", "9b", 0.0144, 0.7112, 0.5991], ["Cl", "9b", 0.0215, 0.345, 0.7614]], "relaxed_in": "r²SCAN+rVV10", "starting_structure": "a calculated one from the Alexandria database"}, "ground_state": {"method": "r²SCAN+rVV10", "program": "dft", "energy_above_hull_meV_per_atom": 44, "band_gap_eV": 2.75, "band_gap_with_spin_orbit_eV": 2.64, "magnetic_order": "none"}, "run_times": {"this_property": ["HSE06 single point with band energies, 2 runs (10 atoms, bands at 3 k-points): 22 s (16 k-points) and 30 s (50 k-points) on 16 vCPUs (Intel Xeon).", "HSE06+SOC single point with band energies (10 atoms, 16 k-points, bands at 3 k-points): 3.1 min on 16 vCPUs (Intel Xeon).", "Together these used 64 vCPU-minutes."]}}